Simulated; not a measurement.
{"formula": "SrGa2Ge2", "space_group": "Pnma", "property": "orbital make-up of the electronic states", "method": {"name": "r²SCAN, with Löwdin's projections of the states", "program": "our DFT code", "known_error": "In our tests on 61 crystals, our DFT code and VASP agreed within 0.05 eV on a centre and 1 point on a share nine times in ten, but another choice of orbitals often changes a share by 10 to 60% of itself, and typically moves a centre by 0.1 eV, or by 0.3 for an early metal's d and 0.7 for a metal's p."}, "notes": ["Our DFT code projects the states on free atoms' orbitals, made orthogonal by Löwdin's method, and our own script averages over energy, so counts and shares are approximate.", "A shell's centre is the mean energy of the middle 80% of its filled states, over all its element's atoms, and its marks are the means around their 10% and 90% points. Its count includes its share of the bonds, so a formally empty shell has one too.", "Energies are from the Fermi level, and states are counted down to −17 eV. A shell may have gaps between its marks, so its centre is a mean and needn't be a level. Weight in a distant band can pull a mark far out, and the centre too.", "Densities of states are of both spins, and are converged to about 5%, except beside narrow peaks and in dips. Those at the Fermi level are averaged over about 0.1 eV, so beside a steep edge they take in its tail.", "The rest of the states lies in shells that aren't named, such as most elements' outer s, or in no orbital, as between the atoms. Most metals' empty p shells aren't projected on, so their neighbours' counts and shares take in part of that weight.", "The empty d shell of Sr is projected on for the shares, and not for the counts.", "The d shell of Sr is wide enough to take in part of the neighbours' states, so its weight at the Fermi level can be too high."], "structure": {"cell": {"a": 10.046, "b": 4.248, "c": 10.746}, "sites": [["Sr", "4c", 0.2494, 0.25, 0.1716], ["Ga", "4c", 0.0427, 0.25, 0.8715], ["Ga", "4c", 0.1121, 0.25, 0.4494], ["Ge", "4c", 0.3617, 0.25, 0.4582], ["Ge", "4c", 0.4734, 0.25, 0.8493]], "relaxed_in": "r²SCAN", "starting_structure": "a calculated one from the Alexandria database"}, "values": {"filled_shells": {"Ga 4s": {"electrons_per_atom": 1.1, "centre_eV": -7.24, "lower_mark_eV": -11.1, "upper_mark_eV": -3.2}, "Ga 4p": {"electrons_per_atom": 2.2, "centre_eV": -4.22, "lower_mark_eV": -9.9, "upper_mark_eV": -1.3}, "Ge 4s": {"electrons_per_atom": 1.3, "centre_eV": -8.99, "lower_mark_eV": -11.3, "upper_mark_eV": -4.0}, "Ge 4p": {"electrons_per_atom": 3.1, "centre_eV": -3.26, "lower_mark_eV": -7.3, "upper_mark_eV": -1.0}}, "states_at_the_fermi_level_per_eV_per_atom": 0.13, "mean_states_per_eV_per_atom_in_ranges_from_the_fermi_level": {"−1.5 to 0 eV": 0.28, "−0.3 to 0 eV": 0.12, "0 to 0.3 eV": 0.12, "0 to 1.5 eV": 0.39}, "shares_at_the_fermi_level_percent": {"Ge 4p": 50, "Ga 4p": 20, "Ga 4s": 11, "Sr 4d": 8, "Ge 4s": 6, "the rest": 5}, "states_at_the_fermi_level_per_eV_per_atom_of_its_element": {"Sr 4d": 0.056, "Ga 4s": 0.036, "Ga 4p": 0.066, "Ge 4s": 0.021, "Ge 4p": 0.17}}, "ground_state": {"method": "r²SCAN", "program": "our DFT code", "energy_above_hull_meV_per_atom": 20, "magnetic_order": "none"}, "notes_on_the_results": {"notes": ["Within 1.5 eV of the Fermi level the density of states, per eV and atom and averaged over about 0.1 eV, is highest (0.62) at +1.20 eV. Within 1.5 eV of the Fermi level it is lowest (0.11) at −0.05 eV."]}, "run_times": {"this_property": ["Our DFT code, r²SCAN single point with density of states, 2 runs (20 atoms, 144 k-points, 672-point k-mesh for the density of states): 54 to 58 s each on 16 vCPUs (AMD EPYC).", "Of these, the runs added for the analysis of the shells (methods run: r²SCAN) used 14 vCPU-minutes.", "Of these, the runs added for the analysis of the Fermi level (methods run: r²SCAN) used 15 vCPU-minutes.", "A calculation may also rest on runs that weren't added for it."]}}